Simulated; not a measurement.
{"formula": "ScCo4B", "space_group": "P6/mmm", "property": "magnetic ground state among collinear orders", "method": {"name": "r²SCAN", "program": "dft", "known_error": "On metals of V to Ni other than oxides and halides in our tests, it told rightly whether a magnet has a net moment or is an antiferromagnet in 82 of 96, made strong magnets' net moments 14% too large on average, and gave moments to 13 of 22 that have no magnetic order. Its competing phases and elements may have used any of our builds. Put on one zero, their energies agreed within 0.13 meV per atom in nine of ten, but about one magnetic run in fifty ended in another state."}, "notes": ["The moments are spins alone, and a site's is that within a sphere whose radius is about 0.4 of its atom's shortest bond.", "A label such as Sc1 counts that element's sites, in the structure's order.", "r²SCAN puts the magnetic metals Cr, Fe and Co too low in energy beside many of their compounds, so one that has been made can seem unstable, most of all where that element is among its competing phases.", "Plain r²SCAN's moments in the antiferromagnetic metals that we tested were about right where the measured ones are large, but 1 to 2 μB too high where those are about 2 μB or less. Plain r²SCAN also gives moments, small or large, to many metals that have no magnetic order."], "caution": "Some of these results are doubtful; see the notes after them.", "values": {"magnetic_order": "antiferromagnetic", "kind_of_order_is_decided_in_this_method": false, "net_moment_μB_per_formula_unit": 0.0, "site_moments_μB": {"Sc1": [0.33, -0.33], "Sc2": [0.32, -0.32, 0.0], "Co1": [1.95, -1.95], "Co2": [1.46, -1.46, 1.2, -1.2], "B": [0.07, -0.07, 0.0]}, "list_of_orders": [{"order": "parallel spins", "energy_meV_per_magnetic_atom": -4.6}, {"order": "the ground state's order (spins opposed in none of the Co1–Co2 pairs at 2.38 Å and half of the Co2–Co2 pairs at 2.89 Å)", "energy_meV_per_magnetic_atom": -1.3}, {"order": "spins opposed in none of the Co1–Co2 pairs at 2.38 Å and all of the Co2–Co2 pairs at 2.89 Å", "energy_meV_per_magnetic_atom": -0.2}]}, "structure": {"cell": {"a": 4.87, "c": 6.779}, "sites": [["Sc", "1a", 0, 0, 0], ["Sc", "1b", 0, 0, 0.5], ["Co", "2c", "1/3", "2/3", 0], ["Co", "6i", 0.5, 0, 0.2845], ["B", "2d", "1/3", "2/3", 0.5]], "relaxed_in": "r²SCAN", "starting_structure": "a calculated one from the Alexandria database"}, "ground_state": {"method": "r²SCAN", "program": "dft", "energy_above_hull_meV_per_atom": 82}, "notes_on_the_results": {"notes": ["By their coarse meshes of k-points, the list's energies can be several meV off.", "The magnetic order is undecided, since the lowest states are too close to rank with confidence. One of them has a net moment of 4.8 μB per formula unit, and the values are for another. Spins are parallel out to 2.81 Å, and opposed in half of the Co2–Co2 pairs at 2.92 Å and in half at 3.80 Å.", "This is the lowest state found from 28 collinear starts. The list's distances and energies, per Co, are from rougher runs with fewer k-points, on the structure relaxed from parallel spins. With the two compared states relaxed and with the full k-points, this state lies 3.6 meV per Co below the state that is the list's zero. The list leaves out further states, from +87 up.", "In its magnetic order, a distortion shifts atoms by up to 0.06 Å, which is averaged out in the structure that is given."]}}